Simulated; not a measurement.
{"formula": "Sr2Pb2Cu3CmO8", "space_group": "P2/m", "property": "relaxed structure and formation energy", "method": {"name": "r²SCAN+U (U = 3 eV on Cu)", "program": "dft", "known_error": "On oxides, oxysalts and halides of mono- and divalent Cu in our tests, each left out of the fit of its elements' energies, it missed measured formation enthalpies by 0.02 eV per atom on average."}, "notes": ["DFT took every step of the relaxation. No distortion of lower symmetry was looked for, except any that an order of spins or orbitals brings, so the crystal may be unstable against one.", "The values with spin–orbit coupling rest on a further run, with no atom moved and the spins started along c. All the others leave it out. With Pa to Cm we haven't tested the coupling's effect on the formation energy against measurement, and it can differ much between functionals and between programs.", "The hull is built from a list of measured and predicted phases of these elements, in the same method. Most of those were relaxed by a learned potential and then loosely by DFT, which in a few left the potential's cell as it was.", "The energies of the metals with a U, and of O₂, F₂ and Cl₂, each have a shift that is fitted to measured formation enthalpies.", "The density takes Cm's mass number as 247.", "A label such as Cu1 counts that element's sites, in the structure's order.", "Nearly all the compounds of Cm from which the hull is built are copies of like elements' compounds, so a missing competing phase is likelier than usual.", "Curium has no stable isotope, so this crystal is radioactive.", "Its gap is called direct or indirect in the zone of the magnetic cell, which is twice as large as the crystal's primitive cell and folds its bands.", "Its band edges weren't searched for again with spin–orbit coupling, so its gap with that may be too wide. Its two gaps alone don't show whether spin–orbit coupling has inverted the bands.", "In our tests on ten oxides and oxychlorides of divalent Cu, the gap in r²SCAN with a U missed measured ones by 0.4 eV on average, and was from 1.0 too narrow to 0.4 too wide.", "With spin–orbit coupling a gap in r²SCAN+U is usually too narrow, unless the bands are inverted, so it needn't be nearer the real one than the gap without.", "r²SCAN+U can choose the wrong magnetic order, or give one to a crystal that really has none.", "Where Cu is beyond divalent, the gap and the moments can be false: r²SCAN with a U gave both to LaCuO₃, whose films are paramagnetic metals (Wang et al., arXiv:2504.07369, 2025)."], "caution": "Some of these results are doubtful; see the notes after them.", "values": {"formation_energy_eV_per_atom": -1.931, "energy_above_hull_meV_per_atom": 11, "band_gap_eV": 0.79, "gap_is_direct": false, "least_direct_gap_eV": 0.92, "density_g_per_cm3": 8.18, "volume_Å3_per_atom": 14.67, "magnetic_order": "antiferromagnetic", "kind_of_order_is_decided_in_this_method": true, "net_moment_μB_per_formula_unit": 0.0, "formation_energy_with_spin_orbit_eV_per_atom": -1.898, "band_gap_with_spin_orbit_eV": 0.52, "dimensions_of_bonding": 3, "is_polar": false, "nearest_neighbours_Å": {"Cu–O": 1.87, "Pb–O": 2.15, "Cm–O": 2.46, "Sr–O": 2.6}, "neighbours": {"Sr": "9 O at 2.60 to 2.78 Å", "Pb": "3 O (1 at 2.15 and 2 at 2.45 Å) [distorted PbO₃ trigonal pyramid]", "Cu1": "2 O at 1.87 Å (180° apart)", "Cu2": "5 O (2 at 1.93, 2 at 1.94 and 1 at 2.26 Å) [CuO₅ square pyramid]", "Cm": "8 O at 2.46 Å [CmO₈ cube]", "O1": "1 Cu at 1.87 Å, 2 Pb at 2.45 Å and 1 Sr at 2.60 Å", "O2 and O3": "2 Cu at 1.93 to 1.94 Å (168° apart), 2 Cm at 2.46 Å and 2 Sr at 2.75 to 2.78 Å", "O4": "1 Pb at 2.15 Å, 1 Cu at 2.26 Å (Pb–O–Cu 177°) and 4 Sr at 2.76 Å"}, "shortest_distances_of_other_pairs_Å": {"Cu–Cm": 3.23, "Pb–Cu": 3.24, "Sr–Cu": 3.25, "Cu–Cu": 3.48, "Sr–Cm": 3.52, "Pb–Pb": 3.54, "Sr–Pb": 3.73, "Sr–Sr": 3.83, "Cm–Cm": 3.83}, "lowest_mixture_of_other_formulas": [{"formula": "SrCuO2", "space_group": "Cmcm", "share_of_atoms": 0.375, "formation_energy_eV_per_atom": -1.993, "structure_is_from": "the Materials Project"}, {"formula": "PbO", "space_group": "P4/nmm", "share_of_atoms": 0.25, "formation_energy_eV_per_atom": -1.322, "structure_is_from": "the Materials Project"}, {"formula": "CuCm2O4", "space_group": "Cmce", "share_of_atoms": 0.219, "formation_energy_eV_per_atom": -2.802, "structure_is_by_analogy": true}, {"formula": "SrCu2O2", "space_group": "I4_1/amd", "share_of_atoms": 0.156, "formation_energy_eV_per_atom": -1.608, "structure_is_from": "the Materials Project"}], "energy_above_that_mixture_meV_per_atom": 11}, "structure": {"cell": {"a": 3.866, "b": 3.833, "c": 15.839, "beta": 90.79}, "sites": [["Sr", "2m", 0.0144, 0, 0.722], ["Pb", "2n", 0.4929, 0.5, 0.8883], ["Cu", "1a", 0, 0, 0], ["Cu", "2n", 0.4935, 0.5, 0.3903], ["Cm", "1c", 0, 0, 0.5], ["O", "2m", 0.1001, 0, 0.8849], ["O", "2m", 0.4946, 0, 0.4035], ["O", "2n", 0.0057, 0.5, 0.5973], ["O", "2n", 0.4839, 0.5, 0.2474]], "relaxed_in": "r²SCAN+U (U = 3 eV on Cu)", "before_relaxation": {"source": "a guess, made by putting other elements into another crystal's structure, with its cell estimated from like compounds, by learned potentials and a fit to DFT's volumes", "space_group": "P-1", "cell": {"a": 3.825, "b": 3.85, "c": 15.901, "alpha": 89.33, "beta": 89.75, "gamma": 89.74}, "sites": [["Sr", "2i", 0.0008, 0.0052, 0.2768], ["Pb", "2i", 0.498, 0.5062, 0.8891], ["Cu", "1a", 0, 0, 0], ["Cu", "2i", 0.4997, 0.4992, 0.6097], ["Cm", "1b", 0, 0, 0.5], ["O", "2i", 0.0001, 0.501, 0.4028], ["O", "2i", 0.0314, 0.0913, 0.1137], ["O", "2i", 0.4959, 0.4976, 0.7529], ["O", "2i", 0.4995, 0.0002, 0.5974]]}}, "notes_on_the_results": {"notes": ["The crystal's relaxation began in space group P-1 with 16 atoms in the primitive cell, and ended within 0.03 Å of the higher symmetry of space group P2/m.", "Through its 9 O, Sr shares faces with 4 Sr, 4 Cu and 1 Cm, edges with 2 Pb, and corners with 4 Sr, 2 Pb, 1 Cu and 4 Cm. Through its 3 O, Pb shares edges with 2 Sr, and corners with 2 Sr, 2 Pb (Pb–O–Pb 103°) and 3 Cu. Through its 2 O, Cu1 shares corners with 2 Sr and 4 Pb. Through its 5 O, Cu2 shares faces with 4 Sr, edges with 4 Cm, and corners with 1 Pb and 4 Cu (Cu–O–Cu 168°). Through its 8 O, Cm shares faces with 2 Sr, edges with 8 Cu and 4 Cm, and corners with 8 Sr.", "The formation energy is relative to fcc Sr (ferromagnetic in r²SCAN, unlike the real metal; the moments lower that metal by about 8 meV per Sr atom), fcc Pb, Cu's fitted energy, antiferromagnetic distorted double hcp Cm and O₂'s fitted energy.", "Another structure of this formula, one built by analogy with a form of Sr₂Pb₂GdCu₃O₈, in space group P4/mmm, lies 5 meV per atom above the crystal, which counts as a tie, and has nearly the same volume.", "Occupations of the d shells' natural orbitals, out of 1 for each spin, with U = 3 eV on Cu: Cu1, 1.00 × 2, 0.99 × 2, 0.87 in both spins; Cu2, majority 1.00 × 3, 0.98, 0.97 and minority 1.00 × 3, 0.97, 0.42.", "The electrons with a U may settle in several states, and this is the lowest that a search found in this cell."]}, "run_times": {"relaxation_and_ground_state": ["r²SCAN+U single point, 2 runs (16 atoms, 36 k-points, spin-polarised): 2.9 to 3.8 min each on 4 vCPUs (Intel Xeon).", "r²SCAN+U single point, 16 runs (spin-polarised, light settings): from 33 s (32 atoms, 12 k-points) to 2.5 min (32 atoms, 60 k-points) on 16 vCPUs (Intel Xeon), summing to 22 min.", "r²SCAN+U search for the lowest filling of the orbitals, 2 runs (spin-polarised, light settings): 2.2 min (32 atoms, 9 k-points) and 7.8 min (16 atoms, 16 k-points) on 4 vCPUs (Intel Xeon).", "r²SCAN+U relaxation, 4 runs (spin-polarised): from 6.7 min (32 atoms, 100 k-points, 2 steps) to 14 min (32 atoms, 48 k-points, 14 steps) on 16 vCPUs (Intel Xeon), summing to 44 min.", "r²SCAN+U single point with band energies, 4 runs (32 atoms, spin-polarised): from 2.9 min (32 k-points, bands at 14 k-points) to 17 min (100 k-points, bands at 146 k-points) on 16 vCPUs (Intel Xeon), summing to 32 min.", "r²SCAN+U+SOC single point with band energies (32 atoms, 32 k-points, bands at 14 k-points): 18 min on 16 vCPUs (Intel Xeon).", "Together these used 32 vCPU-hours."]}}